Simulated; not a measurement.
{"material": "amorphous SiO₂/largely crystalline HfO₂ with an oxide layer of 75% Lu and 25% P", "family": "dipole layers between amorphous silica and largely crystalline hafnia", "design": {"dopant": "Lu", "codopant": "P", "share": 25}, "added_cations_1e14_per_cm2": {"Lu": 5.44, "P": 1.81}, "method": "Learned potentials made this structure. NEP89 quenched the two films, and PET-MAD relaxed them, and then, with every mass set to 25 u, melted the middle of the stack at 5000 K, held it at 3200 K for 4.5 ps, cooled it to 1400 K in 9 ps and then to 100 K, and relaxed it. r²SCAN at 500 eV (PAW, Γ point, dipole correction) then relaxed it for up to 12 steps, towards 0.12 eV/Å. Atoms tagged 0 stayed where the potentials put them, and those tagged 2 moved as one body. The undoped stacks' and crystalline oxides' values were calculated beforehand in the DFT code, with the same PAW files. A threshold shift is the vacuum step of a blank, which is the same stack with a layer of HfO₂, less this stack's. In trials with P alone, no chain of bonds joined the silica to the hafnia in 3 of 16 cells. The shift of such a cell is that of two separate faces with the oxide between them, and not of a bonded gate stack.", "check_against_measurements": "This method missed its check: for six elements, differences between mean shifts were 0.32 V off, where 0.25 was allowed and predicting no change gives 0.44. That supports a large change's direction, and not its size. The other quantities are unchecked. No measured shift was compared for Lu. No measured shift was compared for P.", "limits": "There is no silicon channel, gate metal or fixed charge, and the layer was put at the interface by hand. The potentials have no explicit long-range electrostatics. PET-MAD's energies favour large dipoles more than r²SCAN's do, so it probably exaggerates differences between layers. The slab's free faces can set its gap. The melt's height is fixed by an assumed volume for each oxide, which the added thickness mostly repeats.", "note": "This is one small glass. Its step scatters from glass to glass by 0.6 to 1.2 V, depending on the layer, so only the mean of many is a prediction. A state's shares are as the DFT code divides it among the atoms, and another division would give other shares.", "zero_of_the_shifts": "The blank only adds HfO₂ to HfO₂, which should shift nothing, yet its vacuum step lies 0.26 ± 0.05 V from that of the stack with no layer, for an unknown cause. So the zero of these shifts is unsure by about that much, and those from the blank were mostly more negative than the measured ones.", "threshold_shift_of_all_cells_V": {"mean": -0.301, "standard_error": 0.088, "cells": 125, "mean_from_the_stack_with_no_layer": -0.046}, "r2SCAN": {"vacuum_step_hafnia_less_silica_eV": -1.216, "slab_gap_eV": 3.863, "highest_filled_state_shares": {"O": 0.95, "Si": 0.0, "Hf": 0.04, "Lu": 0.0, "P": 0.0}, "lowest_empty_state_shares": {"O": 0.52, "Si": 0.0, "Hf": 0.48, "Lu": 0.0, "P": 0.0}, "threshold_shift_V": -0.459, "largest_force_left_eV_per_angstrom": 0.092, "dopants": {"Lu": {"effective_coordination_number": 5.21, "oxygen_bond_angstrom": 2.213, "share_of_its_oxygens_on_Si": 0.56, "share_of_its_oxygens_on_Hf": 0.41}, "P": {"effective_coordination_number": 3.97, "oxygen_bond_angstrom": 1.54, "share_of_its_oxygens_on_Si": 0.12, "share_of_its_oxygens_on_Hf": 0.25}}, "Si_O_Si_bridges": 40, "oxygens_on_one_Si": 16, "O_O_bonds": 0}, "structure_from_the_learned_potentials": {"cell_angstrom": [10.5, 10.5, 30.0], "elements": "O O O Si O O O Si Si Si O O O O Si O O O O O O O O O O Si Si O O O Si Si O Si O O Si O O O Si Si Si O Si O O Si O O O O O O O O Si O Si O O Si Si O Si O Si Si O Si O O O Hf O O Hf O O Hf O O O Hf O O Hf Hf Hf O O Hf Hf O O O Hf Hf O O O O O O O Hf O Hf Hf Hf O O O O O O O Hf O O Hf O O Hf O Hf O O O Hf Hf O Hf O O O O O O O O Hf Hf O O O O Lu Lu Lu O O Lu P Lu O O O P O O O O Lu O O", "tags": "1001110110101101100000101001101011100010000010100111001000101100001101112212211111121222211122112122221221111212122211112211211111112121122221211111111111111111111111", "positions_angstrom": [[5.434, 6.385, 11.023], [8.244, 7.063, 5.406], [1.873, 1.411, 7.226], [4.366, 2.089, 14.183], [5.314, 2.527, 12.959], [2.269, 6.054, 10.376], [1.326, 9.439, 7.495], [7.004, 6.156, 11.008], [10.155, 2.867, 9.821], [7.905, 9.722, 8.702], [4.66, 0.663, 11.249], [9.821, 8.393, 6.685], [7.818, 7.514, 11.548], [9.978, 4.288, 14.674], [4.308, 3.884, 6.615], [9.762, 1.91, 11.046], [5.721, 2.974, 10.33], [9.495, 9.501, 9.032], [7.973, 9.884, 5.491], [5.726, 4.216, 5.892], [7.394, 2.097, 5.759], [3.8, 10.243, 7.72], [1.094, 3.493, 10.225], [7.485, 3.846, 7.808], [7.414, 5.961, 9.452], [7.238, 3.66, 6.195], [0.405, 1.994, 6.975], [2.176, 0.173, 12.258], [1.992, 7.581, 12.708], [1.698, 5.361, 7.962], [1.054, 6.474, 13.315], [2.68, 9.256, 8.342], [3.483, 3.954, 10.845], [3.374, 10.114, 11.375], [7.259, 1.435, 11.602], [7.784, 0.582, 7.821], [1.443, 4.853, 6.431], [3.001, 4.612, 5.92], [4.226, 0.437, 14.214], [8.394, 4.509, 5.417], [8.338, 4.94, 8.666], [3.43, 1.327, 7.615], [1.965, 6.646, 8.901], [0.536, 7.417, 8.958], [7.685, 9.108, 11.562], [4.382, 4.26, 8.219], [9.233, 4.165, 9.738], [0.031, 8.687, 8.087], [7.431, 8.528, 7.663], [2.732, 9.618, 9.941], [4.143, 8.869, 12.19], [6.851, 9.507, 12.902], [0.649, 3.451, 6.338], [0.347, 5.81, 5.628], [7.097, 9.601, 10.093], [4.195, 2.248, 6.528], [9.213, 5.822, 5.943], [9.158, 5.789, 7.57], [5.716, 1.867, 11.529], [9.852, 1.128, 6.095], [9.081, 6.336, 16.0], [1.985, 4.544, 11.011], [8.248, 0.815, 6.267], [3.086, 7.684, 8.282], [8.273, 8.459, 6.248], [10.147, 2.132, 8.37], [9.639, 4.825, 16.192], [4.346, 3.342, 9.577], [3.798, 1.894, 9.087], [8.767, 1.072, 11.985], [10.006, 6.903, 13.383], [7.582, 5.013, 11.971], [9.224, 1.04, 22.318], [5.301, 9.876, 23.019], [8.248, 8.207, 19.27], [4.027, 2.734, 24.216], [5.5, 6.197, 22.706], [9.564, 3.363, 19.142], [5.381, 2.523, 20.546], [1.162, 3.151, 18.349], [0.514, 4.62, 17.026], [9.518, 7.973, 21.88], [8.663, 1.003, 16.044], [2.92, 7.759, 23.962], [1.44, 6.251, 14.905], [1.132, 4.41, 22.523], [5.394, 2.664, 22.676], [7.854, 0.997, 23.854], [0.463, 6.406, 22.506], [5.212, 7.147, 13.981], [7.298, 6.767, 21.675], [3.953, 4.211, 20.084], [2.68, 4.412, 23.825], [3.481, 9.714, 24.411], [8.998, 3.784, 22.011], [7.174, 5.57, 19.05], [0.062, 2.608, 22.783], [8.544, 2.011, 17.842], [6.1, 8.145, 23.508], [6.949, 5.984, 24.203], [3.886, 4.317, 22.18], [6.415, 4.382, 22.299], [9.912, 5.914, 20.42], [8.814, 9.518, 23.816], [1.226, 8.354, 23.053], [3.266, 7.321, 20.089], [3.098, 0.551, 17.392], [5.247, 9.218, 13.919], [8.529, 4.647, 20.229], [8.075, 7.618, 23.377], [0.201, 9.763, 20.267], [9.223, 2.667, 24.336], [8.101, 0.905, 19.421], [1.549, 2.742, 24.388], [1.651, 6.168, 24.267], [1.204, 0.751, 22.848], [2.569, 3.076, 16.929], [6.33, 0.743, 20.122], [1.713, 9.414, 15.98], [0.096, 8.39, 17.77], [10.312, 9.847, 22.254], [3.954, 7.787, 22.304], [2.419, 2.931, 19.822], [1.302, 10.059, 17.849], [6.238, 0.054, 24.594], [4.332, 9.353, 17.578], [1.419, 7.272, 20.826], [0.303, 1.371, 17.946], [8.923, 1.438, 13.577], [10.14, 7.919, 19.713], [4.463, 2.146, 17.448], [5.015, 2.526, 15.598], [7.986, 4.31, 23.701], [5.248, 9.088, 15.892], [6.517, 0.935, 22.289], [5.996, 9.367, 20.928], [4.953, 6.134, 20.642], [6.748, 2.749, 24.184], [9.379, 6.043, 23.713], [3.904, 0.937, 22.34], [4.105, 6.025, 24.225], [6.585, 7.504, 19.913], [2.78, 1.133, 23.987], [2.796, 2.459, 14.094], [1.512, 4.97, 12.532], [8.464, 3.901, 16.804], [9.04, 9.996, 11.761], [0.079, 7.913, 15.625], [1.962, 0.354, 14.288], [8.444, 5.516, 13.736], [6.619, 2.497, 17.773], [2.761, 5.619, 19.329], [1.79, 4.066, 15.132], [5.106, 5.818, 14.845], [3.854, 6.66, 12.251], [6.524, 5.18, 14.837], [9.989, 9.88, 14.624], [4.697, 3.959, 18.257], [9.611, 0.847, 14.858], [4.0, 5.096, 14.053], [2.653, 8.857, 18.8], [0.406, 1.651, 15.04], [4.982, 7.881, 18.756], [6.44, 4.682, 17.219], [5.333, 0.338, 18.427], [4.804, 6.007, 16.313]]}, "structure_after_r2SCAN": {"cell_angstrom": [10.5, 10.5, 30.0], "elements": "O O O Si O O O Si Si Si O O O O Si O O O O O O O O O O Si Si O O O Si Si O Si O O Si O O O Si Si Si O Si O O Si O O O O O O O O Si O Si O O Si Si O Si O Si Si O Si O O O Hf O O Hf O O Hf O O O Hf O O Hf Hf Hf O O Hf Hf O O O Hf Hf O O O O O O O Hf O Hf Hf Hf O O O O O O O Hf O O Hf O O Hf O Hf O O O Hf Hf O Hf O O O O O O O O Hf Hf O O O O Lu Lu Lu O O Lu P Lu O O O P O O O O Lu O O", "tags": "1001110110101101100000101001101011100010000010100111001000101100001101112212211111121222211122112122221221111212122211112211211111112121122221211111111111111111111111", "positions_angstrom": [[5.407, 6.475, 10.927], [8.244, 7.063, 5.406], [1.873, 1.411, 7.226], [4.432, 2.151, 14.135], [5.38, 2.566, 12.906], [2.305, 6.031, 10.35], [1.326, 9.439, 7.495], [6.967, 6.188, 10.96], [10.176, 2.878, 9.81], [7.905, 9.722, 8.702], [4.698, 0.68, 11.223], [9.821, 8.393, 6.685], [7.82, 7.508, 11.538], [10.005, 4.31, 14.58], [4.308, 3.884, 6.615], [9.806, 1.922, 11.04], [5.758, 2.979, 10.277], [9.495, 9.501, 9.032], [7.973, 9.884, 5.491], [5.726, 4.216, 5.892], [7.394, 2.097, 5.759], [3.8, 10.243, 7.72], [1.122, 3.504, 10.184], [7.485, 3.846, 7.808], [7.421, 5.983, 9.424], [7.238, 3.66, 6.195], [0.405, 1.994, 6.975], [2.214, 0.236, 12.25], [1.96, 7.6, 12.553], [1.698, 5.361, 7.962], [1.047, 6.506, 13.212], [2.68, 9.256, 8.342], [3.51, 3.93, 10.847], [3.396, 10.151, 11.363], [7.298, 1.43, 11.541], [7.784, 0.582, 7.821], [1.443, 4.853, 6.431], [3.001, 4.612, 5.92], [4.309, 0.499, 14.19], [8.394, 4.509, 5.417], [8.338, 4.94, 8.666], [3.43, 1.327, 7.615], [1.965, 6.646, 8.901], [0.536, 7.417, 8.958], [7.723, 9.106, 11.545], [4.382, 4.26, 8.219], [9.239, 4.17, 9.739], [0.031, 8.687, 8.087], [7.431, 8.528, 7.663], [2.745, 9.632, 9.942], [4.15, 8.916, 12.203], [6.917, 9.521, 12.896], [0.649, 3.451, 6.338], [0.347, 5.81, 5.628], [7.102, 9.592, 10.091], [4.195, 2.248, 6.528], [9.213, 5.822, 5.943], [9.158, 5.789, 7.57], [5.761, 1.882, 11.483], [9.852, 1.128, 6.095], [9.09, 6.35, 15.913], [2.019, 4.531, 10.991], [8.248, 0.815, 6.267], [3.086, 7.684, 8.282], [8.273, 8.459, 6.248], [10.147, 2.132, 8.37], [9.65, 4.841, 16.096], [4.361, 3.336, 9.567], [3.798, 1.894, 9.087], [8.799, 1.065, 11.946], [10.0, 6.914, 13.278], [7.486, 5.019, 11.924], [9.272, 1.091, 22.208], [5.349, 9.928, 22.909], [8.283, 8.257, 19.153], [4.075, 2.785, 24.106], [5.548, 6.249, 22.596], [9.565, 3.412, 19.054], [5.424, 2.584, 20.449], [1.174, 3.199, 18.257], [0.525, 4.667, 16.935], [9.562, 8.026, 21.769], [8.684, 1.007, 15.994], [2.968, 7.811, 23.853], [1.461, 6.317, 14.795], [1.18, 4.461, 22.413], [5.442, 2.715, 22.566], [7.902, 1.049, 23.744], [0.51, 6.458, 22.396], [5.248, 7.19, 13.927], [7.342, 6.819, 21.556], [3.979, 4.28, 19.975], [2.728, 4.464, 23.716], [3.529, 9.766, 24.301], [9.052, 3.846, 21.906], [7.201, 5.618, 18.927], [0.11, 2.66, 22.673], [8.575, 2.027, 17.786], [6.147, 8.197, 23.398], [6.997, 6.036, 24.094], [3.934, 4.368, 22.07], [6.462, 4.434, 22.189], [9.924, 5.959, 20.288], [8.862, 9.57, 23.706], [1.274, 8.406, 22.943], [3.311, 7.388, 20.0], [3.092, 0.597, 17.235], [5.303, 9.266, 13.888], [8.534, 4.705, 20.134], [8.123, 7.67, 23.268], [0.249, 9.806, 20.154], [9.271, 2.718, 24.226], [8.132, 0.909, 19.35], [1.597, 2.794, 24.278], [1.698, 6.22, 24.157], [1.252, 0.802, 22.738], [2.585, 3.123, 16.85], [6.345, 0.793, 20.015], [1.795, 9.374, 15.904], [0.122, 8.438, 17.671], [10.359, 9.899, 22.145], [4.002, 7.838, 22.195], [2.435, 2.996, 19.729], [1.327, 10.097, 17.784], [6.286, 0.106, 24.484], [4.333, 9.39, 17.478], [1.459, 7.305, 20.725], [0.33, 1.412, 17.88], [8.932, 1.427, 13.537], [10.165, 7.962, 19.61], [4.473, 2.181, 17.372], [5.075, 2.618, 15.547], [8.034, 4.362, 23.591], [5.33, 9.111, 15.841], [6.565, 0.987, 22.18], [6.031, 9.414, 20.818], [4.998, 6.18, 20.539], [6.796, 2.801, 24.074], [9.427, 6.094, 23.604], [3.952, 0.989, 22.23], [4.153, 6.077, 24.115], [6.626, 7.544, 19.788], [2.827, 1.185, 23.877], [2.859, 2.513, 14.048], [1.515, 4.975, 12.495], [8.485, 3.9, 16.696], [9.082, 9.991, 11.717], [0.11, 7.946, 15.545], [2.047, 0.402, 14.288], [8.445, 5.533, 13.648], [6.647, 2.502, 17.734], [2.816, 5.697, 19.208], [1.827, 4.131, 15.044], [5.121, 5.867, 14.788], [3.857, 6.714, 12.208], [6.527, 5.207, 14.766], [10.004, 9.883, 14.585], [4.723, 3.994, 18.165], [9.634, 0.85, 14.813], [4.009, 5.15, 13.997], [2.679, 8.93, 18.734], [0.428, 1.655, 14.986], [5.008, 7.947, 18.662], [6.467, 4.683, 17.118], [5.292, 0.38, 18.354], [4.822, 6.058, 16.251]]}, "run_times": ["melt and quench of 2 cells with the learned potential PET-MAD, 64 runs (166 atoms): 4,031 to 7,036 s each on 4 vCPUs (AMD EPYC).", "r²SCAN relaxation, 126 runs (166 atoms): 109 to 1,159 s each on 16 vCPUs (AMD EPYC, Intel Xeon).", "HSE06 single point, 4 runs (166 atoms): 487 to 1,197 s each on 16 vCPUs (AMD EPYC, Intel Xeon)."]}